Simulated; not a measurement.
{"formula": "CaY2Mg2", "space_group": "Cmcm", "property": "plasma frequency and Fermi velocity", "method": {"name": "r²SCAN", "program": "The DFT code and BoltzTraP2 26.3.1", "known_error": "In our tests on 28 metals, its plasma frequencies missed the measured ones by 13% in the median and were mostly too high, most of all in the magnets Fe and FeSn, at 1.7 and 2.6 times the measured."}, "notes": ["BoltzTraP2 interpolated the bands from 774 irreducible k-points. The sums over the Fermi surface are at 300 K, without spin–orbit coupling. The plasma frequency is Drude's, unscreened. All electrons are taken to have one mean free path λ, which isn't calculated. Correlations that make electrons heavier are left out.", "These are the figures of the magnetic order that is given, and can change much with that order."], "caution": "The crystal's structure or ground state is in some doubt; see the notes after the results.", "values": {"plasma_frequency_eV": 2.19, "rms_fermi_velocity_1e5_m_per_s": 2.58, "resistivity_times_mean_free_path_1e-16_ohm_m2": 29.8, "lowest_plasma_frequency_eV": 1.3, "highest_plasma_frequency_eV": 2.96, "resistivity_times_mean_free_path_along_best_axis_1e-16_ohm_m2": 18.5, "resistivity_times_mean_free_path_along_worst_axis_1e-16_ohm_m2": 62.2}, "structure": {"cell": {"a": 3.769, "b": 28.656, "c": 5.586}, "sites": [["Ca", "4c", 0, 0.1498, 0.25], ["Y", "4c", 0, 0.7655, 0.25], ["Y", "4c", 0, 0.9554, 0.25], ["Mg", "4c", 0, 0.3602, 0.25], ["Mg", "4c", 0, 0.5498, 0.25]], "relaxed_in": "r²SCAN", "starting_structure": "a calculated one from the Alexandria database"}, "ground_state": {"method": "r²SCAN", "program": "dft", "energy_above_hull_meV_per_atom": 44, "magnetic_order": "antiferromagnetic"}, "notes_on_the_results": {"notes": ["The plasma frequency is 2.96 eV along a, 1.98 along c and 1.30 along b, with a root mean square of 2.19. On their own k-mesh, these sums have 0.83 states per eV and atom at the Fermi level.", "The resistivity times λ is 18.5 × 10⁻¹⁶ Ω m² along a, 32.8 along c and 62.2 along b, with a harmonic mean of 29.8.", "The remaining notes are on the crystal's structure and ground state.", "DFT often gives a metal weak moments that the real one lacks, so this one's may not be real.", "In its magnetic order, a distortion strains the crystal by up to 0.2% and shifts atoms by up to 0.01 Å, which is averaged out in the structure that is given."]}, "run_times": {"this_property": ["r²SCAN single point with band energies, 8 runs (20 atoms, 225 k-points, spin-polarised): from 69 s (bands at 46 k-points) to 3.6 min (bands at 320 k-points) on 16 vCPUs (AMD EPYC), summing to 18 min.", "BoltzTraP2, band interpolation and Boltzmann transport, 4 runs (20 atoms, 32 bands): from 4 s (46 irreducible k-points) to 9 s (774 irreducible k-points) on 4 vCPUs (AMD EPYC), summing to 21 s.", "Together these used 4.9 vCPU-hours."]}}